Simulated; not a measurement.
{"formula": "Ca3AgAu4", "space_group": "P4/mmm", "property": "relaxed structure and formation energy", "method": {"name": "r²SCAN", "program": "our DFT code", "known_error": "On alloys and other crystals with few anions or none in our tests, it missed measured formation enthalpies by 0.05 eV per atom and volumes by 1.5% on average. Its competing phases and elements may have used any of our builds. Put on one zero, their energies agreed within 0.13 meV per atom in nine of ten, but about one magnetic run in fifty ended in another state."}, "notes": ["A learned potential took the relaxation's first steps, and DFT finished it. No distortion of lower symmetry was looked for, except any that an order of spins or orbitals brings, so the crystal may be unstable against one.", "The values with spin–orbit coupling rest on a further run, with no atom moved. All the others leave it out. In our tests on six compounds, our DFT code and VASP differed by 0.01 eV per atom on average in the coupling's effect on the formation energy.", "The hull is built from a list of measured and predicted phases of these elements, in the same method. Most of those were relaxed by a learned potential and then loosely by DFT, which in a few left the potential's cell as it was.", "In our tests the cohesive energies of 22 transition metals missed by 0.4 eV per atom on average, and a compound carries its elements' errors in proportion.", "The states at the Fermi level are averaged over about 0.1 eV.", "A label such as Ca1 counts that element's sites, in the structure's order.", "The formation energy is relative to fcc Ca, fcc Ag and fcc Au.", "Our list of phases has no other structure of this formula, so none was compared."], "values": {"formation_energy_eV_per_atom": -0.657, "energy_above_hull_meV_per_atom": 67, "cohesive_energy_eV_per_atom": 3.51, "band_gap_eV": 0.0, "states_at_fermi_level_per_eV_per_atom": 0.38, "unenhanced_sommerfeld_coefficient_mJ_per_K2_per_mol_of_atoms": 0.89, "density_g_per_cm3": 9.63, "volume_Å3_per_atom": 21.89, "magnetic_order": "none", "formation_energy_with_spin_orbit_eV_per_atom": -0.645, "band_gap_with_spin_orbit_eV": 0.0, "states_at_fermi_level_with_spin_orbit_per_eV_per_atom": 0.43, "dimensions_of_bonding": 3, "is_polar": false, "nearest_neighbours_Å": {"Ag–Au": 3.02, "Ca–Au": 3.02}, "neighbours": {"Ca1": "8 Au at 3.08 Å and 6 Ca (4 at 3.51 and 2 at 3.55 Å)", "Ca2": "8 Au at 3.02 Å, 4 Ag at 3.51 Å and 2 Ca at 3.55 Å", "Ca3": "8 Au at 3.08 Å, 4 Ca at 3.51 Å and 2 Ag at 3.55 Å", "Ag": "8 Au at 3.02 Å and 6 Ca (4 at 3.51 and 2 at 3.55 Å)", "Au": "6 Ca (2 at 3.02 and 4 at 3.08 Å), 2 Ag at 3.02 Å and 5 Au (1 at 3.44 and 4 at 3.51 Å)"}, "lowest_mixture_of_other_formulas": [{"formula": "Ca7Au10", "space_group": "Cmce", "share_of_atoms": 0.425, "formation_energy_eV_per_atom": -0.817, "structure_is_by_analogy": true}, {"formula": "CaAgAu", "space_group": "Pnma", "share_of_atoms": 0.375, "formation_energy_eV_per_atom": -0.579, "structure_is_by_analogy": true}, {"formula": "Ca3Au5", "space_group": "P-62m", "share_of_atoms": 0.2, "formation_energy_eV_per_atom": -0.8, "structure_is_from": "Alexandria"}], "energy_above_that_mixture_meV_per_atom": 67}, "structure": {"cell": {"a": 4.966, "c": 7.104}, "sites": [["Ca", "1a", 0, 0, 0], ["Ca", "1b", 0, 0, 0.5], ["Ca", "1c", 0.5, 0.5, 0], ["Ag", "1d", 0.5, 0.5, 0.5], ["Au", "4i", 0, 0.5, 0.2575]], "relaxed_in": "r²SCAN", "before_relaxation": {"source": "a calculated one from the Alexandria database", "space_group": "P4/mmm", "cell": {"a": 5.002, "c": 7.199}, "sites": [["Ca", "1a", 0, 0, 0], ["Ca", "1b", 0, 0, 0.5], ["Ca", "1c", 0.5, 0.5, 0], ["Ag", "1d", 0.5, 0.5, 0.5], ["Au", "4i", 0, 0.5, 0.2549]]}}, "notes_on_the_results": {"notes": ["No lower state came from starting with parallel spins."]}, "run_times": {"relaxation_and_ground_state": ["The learned potential PET-MAD, first guess at the structure, which DFT may not use (8 atoms): 22 s on 4 vCPUs (AMD EPYC).", "Our DFT code, r²SCAN single point, 5 runs (8 atoms): from 8 s (245 k-points, light settings) to 17 s (490 k-points) on 4 vCPUs (AMD EPYC), summing to 59 s.", "Our DFT code, r²SCAN relaxation (8 atoms, 216 k-points, 5 steps): 17 s on 4 vCPUs (AMD EPYC).", "Our DFT code, r²SCAN relaxation (8 atoms, 490 k-points, 5 steps): 12 s on 16 vCPUs (AMD EPYC).", "Our DFT code, r²SCAN single point with band energies (8 atoms, 256 k-points, bands at 144 k-points): 9 s on 16 vCPUs (AMD EPYC).", "Our DFT code, r²SCAN single point with density of states (8 atoms, 108 k-points, 864-point k-mesh for the density of states): 17 s on 4 vCPUs (AMD EPYC).", "Our DFT code, r²SCAN+SOC single point with density of states (8 atoms, 108 k-points, 864-point k-mesh for the density of states): 23 s on 16 vCPUs (AMD EPYC).", "Together these used 19 vCPU-minutes."]}}